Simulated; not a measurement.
{"formula": "Na2BrCl", "space_group": "R-3m", "property": "band gap", "method": {"name": "HSE06, without phonons or spin–orbit coupling, but for the values that name the coupling", "program": "dft"}, "notes": ["The change that spin–orbit coupling makes to the gap is from HSE06 made self-consistent with it."], "structure": {"cell": {"a": 4.087, "c": 20.021}, "sites": [["Na", "6c", 0, 0, 0.2457], ["Br", "3a", 0, 0, 0], ["Cl", "3b", 0, 0, 0.5]], "relaxed_in": "r²SCAN", "starting_structure": "a calculated one from the Materials Project"}, "values": {"band_gap_eV": 5.53, "gap_type": "direct", "valence_top_at": "Γ", "conduction_bottom_at": "Γ", "least_direct_gap_eV": 5.53, "band_gap_with_spin_orbit_eV": 5.35, "least_direct_gap_with_spin_orbit_eV": 5.35}, "ground_state": {"method": "r²SCAN", "program": "dft", "energy_above_hull_meV_per_atom": 6, "band_gap_eV": 5.06, "magnetic_order": "none"}, "notes_on_the_results": {"on_the_method": {"known_error": "In our tests on ten ionic halides to which it gave 4 to 6 eV, HSE06 was 1.1 to 2.6 eV narrower than the measured band gap."}}, "run_times": {"this_property": ["HSE06 single point with band energies (4 atoms, 64 k-points, bands at 2 k-points): 8 s on 16 vCPUs (AMD EPYC).", "r²SCAN+SOC single point with band energies (4 atoms, 64 k-points, with a search for the band edges over many further k-points): 4 s on 16 vCPUs (Intel Xeon).", "HSE06+SOC single point (4 atoms, 64 k-points): 13 s on 16 vCPUs (Intel Xeon).", "Together these used 6.7 vCPU-minutes."]}}